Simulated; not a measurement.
{"series": "Conductors on both sides of 1 atomic plane of Ru(0001)", "what_changes": "the conductor, and with it the match of the lattices", "about": "These values are gathered from the members' own records, and the series may have further members that aren't given here. A pair of members is compared in the methods that have both. The methods disagree on it if two put it in opposite orders, each by more than any stated margin, and it's otherwise too close to tell if one is within that margin. Signs are counted likewise. A percentage is null where the mean size is within the margin. Agreement between methods doesn't show that they're right.", "quantities": [{"quantity": "the specific resistance at 300 K, in fΩ m²", "methods_and_checks": ["Landauer transmission at zero bias between perfect leads, by plane-wave DFT, with every method on one structure. The value is 1/G − (1/G₁ + 1/G₂)/2, where G₁ and G₂ are the ballistic conductances of the two leads alone. This method missed its lab check. On sharp joins of 27 pairs of elemental metals, the main method differed from the resistances measured in cold, mostly sputtered multilayers by a factor of 1.8 on average, with 16 too high, and several off by over threefold. A magnet counted by a quarter of the sum of its two spins' resistances. Without the 4 pairs that mix most in those samples the mean factor was 1.6. Where two pairs' measurements differ by over 75%, it ordered them rightly 83% of the time. Through a layer of h-BN it was many orders of magnitude under the one measurement, whose transferred sheet may not have been in clean contact. We found no usable measurement for a conducting liner, a residue or a compound's join."], "members": [{"member": "Cu(111)", "note": "13:12:13 cells of Cu:Ru:Cu, with their closest rows 16° apart and strains of up to 1.8%. The Ru is partly rebuilt, with its atoms 0.9 Å from its crystal's sites on average, and up to 1.2 Å. r²SCAN's resistance is with spin, and with moments of up to 0.2 μB at or near the film. Without spin the same structure has 0.455 fΩ m² (4% more). PBEsol and LDA lost those moments, which may be an artefact of r²SCAN, so the value without spin is the one to compare across methods. In PBEsol and LDA: some or all of the moments that the run started with faded. The largest moment between the leads is 0.2 μB in r²SCAN, 0.0 μB in PBEsol and 0.0 μB in LDA. Other forms, in r²SCAN: 0.471 (0.02 J/m² higher).", "r²SCAN": 0.436, "PBEsol": 0.447, "LDA": 0.445}, {"member": "Ir(111)", "note": "4:4:4 cells of Ir:Ru:Ir, with their closest rows 0° apart and strains of up to 0.4%.", "r²SCAN": 0.208, "PBEsol": 0.203, "LAK": 0.211, "PBEsol+SOC": 0.232}, {"member": "Mo(110)", "note": "14:15:14 cells of Mo:Ru:Mo, with their closest rows 11° apart and strains of up to 1.8%. The Ru is partly rebuilt, with its atoms 0.6 Å from its crystal's sites on average, and up to 1.0 Å.", "r²SCAN": 0.765, "PBEsol": 0.73, "LAK": 0.819}, {"member": "Rh(111)", "note": "4:4:4 cells of Rh:Ru:Rh, with their closest rows 0° apart and strains of up to 0.4%. Other forms, in r²SCAN: 0.284 (0.03 J/m² higher).", "r²SCAN": 0.247, "PBEsol": 0.245, "LAK": 0.246}], "agreement": {"margin": 0.02, "all methods": {"on_each_member's_sign": {"agree": 4, "disagree": 0}, "on_each_pair's_order": {"agree": 6, "disagree": 0}}, "PBEsol against r²SCAN": {"on_each_member's_sign": {"agree": 4, "disagree": 0}, "on_each_pair's_order": {"agree": 6, "disagree": 0}, "mean_difference": -0.00775, "mean_absolute_difference_as_percent_of_the_mean_size": 3.2, "mean_absolute_difference_in_changes_between_members_as_percent_of_their_mean_size": 7.6}, "LAK against r²SCAN": {"on_each_member's_sign": {"agree": 3, "disagree": 0}, "on_each_pair's_order": {"agree": 3, "disagree": 0}, "mean_difference": 0.0187, "mean_absolute_difference_as_percent_of_the_mean_size": 4.8, "mean_absolute_difference_in_changes_between_members_as_percent_of_their_mean_size": 9.9}}}, {"quantity": "the work of adhesion (the least, where several interfaces were parted), in J/m²", "methods_and_checks": ["Plane-wave DFT, at 0 K, with the other methods as single points. Works of adhesion missed our lab check, on 12 similar pairs, nearly all with Cu. Clean cells at 0 K differed from the measurements, most of which were made hot, by 99% of their size on average (10 too high)."], "members": [{"member": "Cu(111)", "note": "13:12:13 cells of Cu:Ru:Cu, with their closest rows 16° apart and strains of up to 1.8%. The Ru is partly rebuilt, with its atoms 0.9 Å from its crystal's sites on average, and up to 1.2 Å.", "r²SCAN": 3.62, "PBEsol": 3.88, "RPBE": 2.86}, {"member": "Ir(111)", "note": "4:4:4 cells of Ir:Ru:Ir, with their closest rows 0° apart and strains of up to 0.4%.", "r²SCAN": 5.71, "PBEsol": 6.07, "RPBE": 4.82}, {"member": "Mo(110)", "note": "14:15:14 cells of Mo:Ru:Mo, with their closest rows 11° apart and strains of up to 1.8%. The Ru is partly rebuilt, with its atoms 0.6 Å from its crystal's sites on average, and up to 1.0 Å.", "r²SCAN": 4.9, "PBEsol": 5.22, "RPBE": 4.16}, {"member": "Rh(111)", "note": "4:4:4 cells of Rh:Ru:Rh, with their closest rows 0° apart and strains of up to 0.4%.", "r²SCAN": 5.19, "PBEsol": 5.6, "RPBE": 4.35}], "agreement": {"margin": 0.05, "all methods": {"on_each_member's_sign": {"agree": 4, "disagree": 0}, "on_each_pair's_order": {"agree": 6, "disagree": 0}}, "PBEsol against r²SCAN": {"on_each_member's_sign": {"agree": 4, "disagree": 0}, "on_each_pair's_order": {"agree": 6, "disagree": 0}, "mean_difference": 0.337, "mean_absolute_difference_as_percent_of_the_mean_size": 7.0, "mean_absolute_difference_in_changes_between_members_as_percent_of_their_mean_size": 7.5}, "RPBE against r²SCAN": {"on_each_member's_sign": {"agree": 4, "disagree": 0}, "on_each_pair's_order": {"agree": 6, "disagree": 0}, "mean_difference": -0.808, "mean_absolute_difference_as_percent_of_the_mean_size": 16.6, "mean_absolute_difference_in_changes_between_members_as_percent_of_their_mean_size": 8.1}}}]}